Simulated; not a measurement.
{"material": "amorphous SiO₂/largely crystalline HfO₂ with an oxide layer of 75% Gd and 25% Zr", "family": "dipole layers between amorphous silica and largely crystalline hafnia", "design": {"dopant": "Zr", "codopant": "Gd", "share": 75}, "added_cations_1e14_per_cm2": {"Gd": 5.44, "Zr": 1.81}, "method": "Learned potentials made this structure. NEP89 quenched the two films, and PET-MAD relaxed them, and then, with every mass set to 25 u, melted the middle of the stack at 5000 K, held it at 3200 K for 4.5 ps, cooled it to 1400 K in 9 ps and then to 100 K, and relaxed it. r²SCAN in VASP at 420 eV (PAW, Γ point, dipole correction) then relaxed it for up to 12 steps, towards 0.12 eV/Å. Atoms tagged 0 stayed where the potentials put them, and those tagged 2 moved as one body. A threshold shift is the vacuum step of a blank, which is the same stack with a layer of HfO₂, less this stack's. The learned potential is poor for open 4f shells, so it melted Y in place of Gd, and only the DFT relaxation tells the two apart. There Gd is trivalent, with its 4f electrons held in the core, so their levels are left out of the gap. Our DFT code has no PAW file of Eu, Gd or Yb with 4f in the core, so VASP calculated these cells. The undoped ones are our DFT code's.", "check_against_measurements": "This method missed its check: for six elements, differences between mean shifts were 0.32 V off, where 0.25 was allowed and predicting no change gives 0.44. That supports a large change's direction, and not its size. The other quantities are unchecked. Measured with Gd alone, in other stacks: about −0.35 V from a cap of unknown dose, though +0.11 V without the gate's silicon overlayer (Caraveo-Frescas et al., Applied Physics Letters, 2012). No measured shift was compared for Zr.", "limits": "There is no silicon channel, gate metal or fixed charge, and the layer was put at the interface by hand. The potentials have no explicit long-range electrostatics. PET-MAD's energies favour large dipoles more than r²SCAN's do, so it probably exaggerates differences between layers. The slab's free faces can set its gap. The melt's height is fixed by an assumed volume for each oxide, which the added thickness mostly repeats.", "note": "This is one small glass. Its step scatters from glass to glass by 0.6 to 1.2 V, depending on the layer, so only the mean of many is a prediction. A state's shares are of its weight inside VASP's PAW spheres, and another division would give other shares.", "zero_of_the_shifts": "The blank only adds HfO₂ to HfO₂, which should shift nothing, yet its vacuum step lies 0.26 ± 0.05 V from that of the stack with no layer, for an unknown cause. So the zero of these shifts is unsure by about that much, and those from the blank were mostly more negative than the measured ones. This layer's mean shift is negative from the blank and positive from the stack with no layer, so the calculation doesn't show which way it moves a threshold.", "threshold_shift_of_all_cells_V": {"mean": -0.244, "standard_error": 0.07, "cells": 128, "mean_from_the_stack_with_no_layer": 0.021}, "r2SCAN": {"vacuum_step_hafnia_less_silica_eV": -0.843, "slab_gap_eV": 4.367, "highest_filled_state_shares": {"O": 0.94, "Si": 0.0, "Hf": 0.01, "Zr": 0.01, "Gd": 0.04}, "lowest_empty_state_shares": {"O": 0.13, "Si": 0.01, "Hf": 0.21, "Zr": 0.52, "Gd": 0.14}, "threshold_shift_V": -0.706, "largest_force_left_eV_per_angstrom": 0.092, "dopants": {"Gd": {"effective_coordination_number": 5.88, "oxygen_bond_angstrom": 2.312, "share_of_its_oxygens_on_Si": 0.37, "share_of_its_oxygens_on_Hf": 0.59}, "Zr": {"effective_coordination_number": 5.08, "oxygen_bond_angstrom": 2.094, "share_of_its_oxygens_on_Si": 0.4, "share_of_its_oxygens_on_Hf": 0.4}}, "Si_O_Si_bridges": 42, "oxygens_on_one_Si": 12, "O_O_bonds": 0}, "structure_from_the_learned_potentials": {"cell_angstrom": [10.5, 10.5, 29.0], "elements": "O O Si O O O O O O O Si O O O Si Si O O Si Si O O Si Si O O Si O Si Si O Si Si Si Si Si O Si Si O Si O Si O O O O O Si O O O O O O Si O O O O O O O Si O O Si O O O O O Hf O O Hf O O O O O Hf Hf Hf O Hf O O O O Hf O O O Hf O O Hf Hf O O O O O O O Hf O O O Hf Hf Hf O O O O O O O O Hf O O O Hf Hf Hf O Hf O Hf O O Hf O O O O Hf Hf Hf O O Zr Gd O Gd Gd O Gd O Gd O O O O O O O O Zr Gd O O", "tags": "010111010010110100001001011111000111000000000101000011110111110111111000211212212211112222212211112211211212211121122121221121121222211211221221111111111111111111111", "positions_angstrom": [[8.918, 8.432, 8.36], [3.284, 0.375, 12.102], [9.775, 1.052, 7.127], [8.077, 10.18, 10.067], [10.047, 8.043, 10.819], [5.598, 0.577, 10.959], [4.837, 8.443, 7.958], [6.475, 9.937, 13.268], [6.283, 1.078, 8.574], [0.777, 1.049, 6.539], [6.375, 8.555, 12.426], [5.702, 6.305, 5.53], [0.693, 0.49, 11.109], [4.52, 6.569, 9.845], [7.134, 6.383, 6.402], [1.679, 10.472, 12.272], [3.78, 4.45, 5.275], [2.109, 9.531, 5.415], [1.842, 8.138, 6.256], [5.511, 2.351, 7.929], [6.802, 2.444, 18.178], [2.535, 3.349, 7.229], [4.111, 5.93, 5.926], [8.631, 3.413, 10.44], [6.579, 3.515, 7.706], [0.788, 6.648, 13.08], [0.363, 1.564, 9.955], [3.934, 5.241, 11.858], [0.903, 7.529, 11.674], [8.646, 8.623, 10.08], [4.159, 5.885, 7.55], [8.142, 3.76, 7.428], [2.794, 3.078, 8.798], [1.994, 0.898, 15.078], [3.241, 5.732, 10.49], [7.978, 3.944, 13.344], [8.94, 2.442, 6.827], [2.239, 0.499, 6.113], [9.228, 8.556, 6.77], [8.087, 7.658, 6.0], [5.133, 6.892, 8.393], [8.111, 5.044, 6.403], [3.501, 2.99, 5.964], [4.367, 2.756, 8.997], [4.866, 2.257, 6.454], [10.127, 2.82, 10.65], [2.849, 6.98, 5.607], [3.314, 6.595, 14.266], [3.508, 9.333, 8.288], [3.264, 0.193, 7.394], [6.653, 6.576, 7.945], [2.259, 8.384, 7.825], [7.482, 8.102, 11.192], [1.949, 6.726, 10.721], [10.362, 7.513, 17.963], [4.332, 10.066, 11.125], [0.204, 7.961, 6.313], [2.632, 4.483, 9.635], [7.564, 2.205, 10.497], [7.106, 2.609, 13.722], [4.905, 8.669, 11.654], [1.172, 0.524, 13.709], [8.663, 4.085, 8.939], [6.929, 0.816, 10.034], [3.461, 9.797, 9.804], [8.213, 4.297, 11.738], [1.69, 6.533, 14.483], [1.802, 1.976, 9.366], [6.973, 5.065, 14.079], [9.102, 10.183, 6.518], [2.8, 1.732, 5.182], [9.939, 0.973, 8.747], [10.336, 7.944, 23.391], [5.086, 10.306, 20.094], [10.45, 4.935, 18.126], [6.836, 2.696, 23.394], [1.598, 5.113, 20.146], [1.589, 3.99, 23.766], [3.336, 1.221, 22.004], [3.247, 5.004, 18.081], [10.334, 9.196, 21.808], [3.336, 2.695, 23.392], [5.151, 1.184, 18.254], [10.24, 8.936, 19.712], [0.074, 2.27, 18.087], [8.584, 6.206, 18.379], [8.586, 1.551, 23.818], [3.336, 6.472, 22.006], [6.837, 6.471, 22.006], [8.584, 9.24, 23.766], [8.586, 5.359, 22.293], [8.575, 10.317, 20.161], [10.337, 6.474, 22.002], [1.585, 1.549, 23.816], [1.642, 1.054, 18.403], [8.385, 5.6, 16.372], [3.522, 10.192, 18.01], [10.414, 3.619, 19.72], [3.336, 7.945, 23.393], [5.086, 1.549, 23.817], [1.606, 10.339, 20.018], [8.662, 2.233, 16.471], [10.336, 1.222, 22.005], [5.023, 2.497, 19.842], [5.13, 7.8, 19.541], [5.087, 6.799, 23.818], [5.139, 6.46, 17.865], [6.835, 9.195, 21.809], [10.335, 3.946, 21.811], [5.029, 5.027, 20.176], [6.877, 8.998, 19.576], [8.578, 1.279, 18.249], [6.837, 7.944, 23.393], [10.09, 10.204, 18.111], [7.082, 7.504, 17.846], [5.082, 3.99, 23.766], [8.583, 3.991, 23.768], [5.273, 7.761, 16.228], [6.836, 1.222, 22.006], [8.655, 2.574, 19.815], [8.588, 6.799, 23.818], [5.086, 0.109, 22.293], [8.586, 7.781, 19.833], [1.664, 2.536, 19.968], [3.336, 3.945, 21.808], [3.377, 3.713, 19.714], [6.758, 3.739, 19.765], [1.585, 0.11, 22.291], [5.225, 5.194, 16.146], [5.086, 5.36, 22.294], [5.085, 9.239, 23.766], [8.585, 0.11, 22.293], [6.836, 3.944, 21.81], [1.584, 7.816, 19.872], [3.428, 8.924, 19.638], [1.584, 9.24, 23.764], [1.416, 0.04, 16.353], [8.622, 5.071, 20.118], [3.336, 9.194, 21.809], [10.336, 2.695, 23.394], [1.575, 6.324, 18.503], [1.585, 5.36, 22.294], [1.585, 6.799, 23.818], [6.87, 10.41, 18.11], [4.83, 5.41, 13.588], [6.935, 3.59, 16.132], [3.505, 0.31, 14.892], [3.51, 3.686, 16.128], [10.251, 8.947, 16.244], [9.346, 3.919, 14.156], [5.416, 1.31, 13.949], [6.191, 7.306, 13.475], [3.429, 8.823, 16.026], [6.755, 5.051, 18.271], [3.258, 2.299, 18.006], [3.16, 7.543, 17.886], [4.381, 3.551, 14.091], [1.63, 8.875, 12.218], [5.26, 1.99, 16.213], [1.448, 7.922, 15.346], [1.743, 2.441, 15.481], [7.135, 7.036, 15.429], [10.335, 3.719, 15.996], [8.473, 8.365, 15.284], [1.434, 5.266, 15.481]]}, "structure_after_r2SCAN": {"cell_angstrom": [10.5, 10.5, 29.0], "elements": "O O Si O O O O O O O Si O O O Si Si O O Si Si O O Si Si O O Si O Si Si O Si Si Si Si Si O Si Si O Si O Si O O O O O Si O O O O O O Si O O O O O O O Si O O Si O O O O O Hf O O Hf O O O O O Hf Hf Hf O Hf O O O O Hf O O O Hf O O Hf Hf O O O O O O O Hf O O O Hf Hf Hf O O O O O O O O Hf O O O Hf Hf Hf O Hf O Hf O O Hf O O O O Hf Hf Hf O O Zr Gd O Gd Gd O Gd O Gd O O O O O O O O Zr Gd O O", "tags": "010111010010110100001001011111000111000000000101000011110111110111111000211212212211112222212211112211211212211121122121221121121222211211221221111111111111111111111", "positions_angstrom": [[8.918, 8.432, 8.36], [3.252, 0.398, 12.005], [9.775, 1.052, 7.127], [8.075, 10.156, 10.064], [10.053, 8.015, 10.778], [5.607, 0.622, 10.97], [4.837, 8.443, 7.958], [6.683, 9.859, 13.116], [6.283, 1.078, 8.574], [0.777, 1.049, 6.539], [6.448, 8.497, 12.295], [5.702, 6.305, 5.53], [0.662, 0.43, 11.05], [4.556, 6.544, 9.845], [7.134, 6.383, 6.402], [1.684, 10.404, 12.167], [3.78, 4.45, 5.275], [2.109, 9.531, 5.415], [1.842, 8.138, 6.256], [5.511, 2.351, 7.929], [7.031, 2.277, 17.897], [2.535, 3.349, 7.229], [4.111, 5.93, 5.926], [8.676, 3.397, 10.397], [6.579, 3.515, 7.706], [0.914, 6.56, 12.926], [0.382, 1.55, 9.935], [3.888, 5.234, 11.837], [0.941, 7.487, 11.55], [8.662, 8.599, 10.033], [4.159, 5.885, 7.55], [8.142, 3.76, 7.428], [2.794, 3.078, 8.798], [2.148, 0.812, 14.868], [3.247, 5.722, 10.453], [8.162, 3.953, 13.179], [8.94, 2.442, 6.827], [2.239, 0.499, 6.113], [9.228, 8.556, 6.77], [8.087, 7.658, 6.0], [5.133, 6.892, 8.393], [8.111, 5.044, 6.403], [3.501, 2.99, 5.964], [4.367, 2.756, 8.997], [4.866, 2.257, 6.454], [10.168, 2.813, 10.629], [2.849, 6.98, 5.607], [3.491, 6.667, 14.102], [3.508, 9.333, 8.288], [3.264, 0.193, 7.394], [6.653, 6.576, 7.945], [2.259, 8.384, 7.825], [7.465, 8.01, 11.03], [1.96, 6.735, 10.546], [10.58, 7.398, 17.632], [4.346, 10.091, 11.098], [0.204, 7.961, 6.313], [2.623, 4.473, 9.616], [7.616, 2.185, 10.485], [7.341, 2.594, 13.567], [4.933, 8.7, 11.623], [1.166, 0.355, 13.633], [8.663, 4.085, 8.939], [6.952, 0.811, 10.028], [3.477, 9.802, 9.788], [8.245, 4.371, 11.596], [1.869, 6.484, 14.288], [1.823, 1.953, 9.357], [7.179, 5.061, 13.915], [9.102, 10.183, 6.518], [2.8, 1.732, 5.182], [9.939, 0.973, 8.747], [10.575, 7.786, 23.019], [5.333, 10.171, 19.749], [10.687, 4.817, 17.821], [7.074, 2.538, 23.022], [1.836, 4.978, 19.788], [1.828, 3.831, 23.393], [3.575, 1.063, 21.632], [3.496, 4.89, 17.775], [10.573, 9.037, 21.436], [3.575, 2.537, 23.019], [5.377, 1.028, 17.975], [10.477, 8.784, 19.362], [0.296, 2.128, 17.797], [8.844, 6.083, 18.056], [8.825, 1.392, 23.446], [3.575, 6.314, 21.634], [7.076, 6.313, 21.633], [8.823, 9.081, 23.394], [8.825, 5.201, 21.921], [8.79, 10.184, 19.817], [10.576, 6.315, 21.63], [1.824, 1.39, 23.444], [1.882, 0.941, 18.126], [8.686, 5.473, 16.086], [3.767, 10.066, 17.71], [10.654, 3.483, 19.384], [3.575, 7.787, 23.021], [5.324, 1.391, 23.445], [1.838, 10.18, 19.685], [8.879, 2.076, 16.177], [10.574, 1.064, 21.633], [5.249, 2.373, 19.515], [5.385, 7.686, 19.182], [5.325, 6.641, 23.446], [5.347, 6.337, 17.562], [7.074, 9.036, 21.437], [10.574, 3.788, 21.439], [5.267, 4.897, 19.816], [7.126, 8.861, 19.235], [8.804, 1.145, 17.969], [7.076, 7.786, 23.02], [10.267, 10.073, 17.814], [7.358, 7.362, 17.49], [5.321, 3.832, 23.394], [8.821, 3.833, 23.396], [5.527, 7.691, 15.985], [7.075, 1.064, 21.634], [8.888, 2.457, 19.494], [8.827, 6.64, 23.446], [5.325, -0.05, 21.921], [8.82, 7.651, 19.497], [1.899, 2.407, 19.659], [3.574, 3.787, 21.436], [3.606, 3.579, 19.38], [6.989, 3.61, 19.417], [1.824, -0.049, 21.918], [5.372, 5.159, 15.8], [5.324, 5.201, 21.921], [5.324, 9.081, 23.394], [8.823, -0.048, 21.92], [7.074, 3.786, 21.438], [1.814, 7.676, 19.513], [3.66, 8.777, 19.289], [1.823, 9.081, 23.392], [1.634, -0.009, 16.175], [8.839, 4.933, 19.762], [3.575, 9.035, 21.436], [10.575, 2.537, 23.022], [1.802, 6.199, 18.149], [1.824, 5.201, 21.921], [1.824, 6.641, 23.446], [7.102, 10.269, 17.778], [5.004, 5.398, 13.463], [7.141, 3.468, 15.9], [3.654, 0.262, 14.618], [3.694, 3.56, 15.856], [10.384, 8.934, 15.891], [9.594, 3.917, 13.85], [5.613, 1.277, 13.715], [6.262, 7.223, 13.293], [3.662, 8.69, 15.671], [6.964, 4.909, 17.905], [3.482, 2.163, 17.713], [3.402, 7.409, 17.57], [4.63, 3.477, 13.825], [1.703, 8.814, 12.081], [5.465, 1.871, 15.951], [1.589, 7.86, 15.138], [1.918, 2.371, 15.171], [7.371, 6.926, 15.197], [10.534, 3.634, 15.722], [8.669, 8.244, 14.849], [1.695, 5.201, 15.274]]}, "run_times": ["melt and quench of 2 cells with the learned potential PET-MAD, 64 runs (165 atoms): 2,067 to 12,737 s each on 4 vCPUs (AMD EPYC, Intel Xeon).", "r²SCAN relaxation in VASP, 128 runs (165 atoms): 1,001 to 4,158 s each on 16 vCPUs (AMD EPYC, Intel Xeon).", "HSE06 single point in VASP, 4 runs (165 atoms): 1,374 to 1,859 s each on 16 vCPUs (AMD EPYC, Intel Xeon)."]}